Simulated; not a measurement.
{"formula": "Au2InSn2", "space_group": "P2_1/m", "property": "plasma frequency and Fermi velocity", "method": {"name": "r²SCAN", "program": "The DFT code and BoltzTraP2 26.3.1", "known_error": "In our tests on 28 metals, its plasma frequencies missed the measured ones by 13% in the median and were mostly too high, most of all in the magnets Fe and FeSn, at 1.7 and 2.6 times the measured."}, "notes": ["BoltzTraP2 interpolated the bands from 4920 irreducible k-points. The sums over the Fermi surface are at 300 K, without spin–orbit coupling. The plasma frequency is Drude's, unscreened. All electrons are taken to have one mean free path λ, which isn't calculated. Correlations that make electrons heavier are left out."], "structure": {"cell": {"a": 5.415, "b": 4.032, "c": 11.056, "beta": 101.92}, "sites": [["Au", "2e", 0.0353, 0.25, 0.1828], ["Au", "2e", 0.3593, 0.25, 0.5544], ["In", "2e", 0.8979, 0.25, 0.6258], ["Sn", "2e", 0.2509, 0.25, 0.9702], ["Sn", "2e", 0.568, 0.25, 0.2669]], "relaxed_in": "r²SCAN", "starting_structure": "a calculated one from the Alexandria database"}, "values": {"plasma_frequency_eV": 5.93, "rms_fermi_velocity_1e5_m_per_s": 9.01, "resistivity_times_mean_free_path_1e-16_ohm_m2": 13.4, "lowest_plasma_frequency_eV": 5.11, "highest_plasma_frequency_eV": 6.33, "resistivity_times_mean_free_path_along_best_axis_1e-16_ohm_m2": 12.0, "resistivity_times_mean_free_path_along_worst_axis_1e-16_ohm_m2": 17.1}, "ground_state": {"method": "r²SCAN", "program": "dft", "energy_above_hull_meV_per_atom": 65, "magnetic_order": "none"}, "notes_on_the_results": {"notes": ["The plasma frequency is 6.33 eV along b, 6.28 at 14° from the normal to the bc plane and 5.11 at 14° from c, with a root mean square of 5.93. On their own k-mesh, these sums have 0.39 states per eV and atom at the Fermi level.", "The resistivity times λ is 12.0 × 10⁻¹⁶ Ω m² along b, 12.1 at 11° from the normal to the bc plane and 17.1 at 11° from c, with a harmonic mean of 13.4."]}, "run_times": {"this_property": ["r²SCAN single point with band energies, 14 runs (10 atoms, 180 k-points): from 14 s (bands at 250 k-points) to 81 s (bands at 909 k-points) on 16 vCPUs, summing to 8.3 min.", "BoltzTraP2, band interpolation and Boltzmann transport, 4 runs (10 atoms): from 7 s (7 bands, 98 irreducible k-points) to 35 s (8 bands, 1,818 irreducible k-points) on 4 vCPUs (AMD EPYC), summing to 65 s.", "BoltzTraP2, band interpolation and Boltzmann transport (10 atoms, 8 bands, 4,920 irreducible k-points): 61 s on 32 vCPUs (Intel Xeon).", "Together these used 2.8 vCPU-hours."]}}